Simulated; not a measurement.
{"formula": "Sr2AgNpO6", "space_group": "C2/m", "property": "orbital make-up of the electronic states", "method": {"name": "r²SCAN, with Löwdin's projections of the states", "program": "our DFT code", "known_error": "In our tests on 61 crystals, our DFT code and VASP agreed within 0.05 eV on a centre and 1 point on a share nine times in ten, but another choice of orbitals often changes a share by 10 to 60% of itself, and typically moves a centre by 0.1 eV, or by 0.3 for an early metal's d and 0.7 for a metal's p."}, "notes": ["Our DFT code projects the states on free atoms' orbitals, made orthogonal by Löwdin's method, and our own script averages over energy, so counts and shares are approximate.", "A shell's centre is the mean energy of the middle 80% of its filled states, over all its element's atoms, and its marks are the means around their 10% and 90% points. Its count includes its share of the bonds, so a formally empty shell has one too.", "What a shell has below the lowest energy that is counted, as in the 2s bands of N, O and F, is left out, so its count can be short.", "Energies are from the valence-band top, and states are counted down to −12 eV. A shell may have gaps between its marks, so its centre is a mean and needn't be a level. Weight in a distant band can pull a mark far out, and the centre too.", "In reality the 5f states of Np are much changed by spin–orbit coupling and by correlation, which are left out, so their figures are only a rough guide.", "The shares of the highest filled and the lowest empty state are means over any states that are degenerate with them. Those within 0.3 eV can differ, since a flatter band nearby can outweigh that state.", "The rest of the states lies in shells that aren't named, such as most elements' outer s, or in no orbital, as between the atoms. Most metals' empty p shells aren't projected on, so their neighbours' counts and shares take in part of that weight.", "The empty d shell of Sr is projected on for the shares, and not for the counts.", "The d shells of Sr and Np are wide enough to take in part of the neighbours' states, so their weight in the filled states can be too high.", "The remaining notes are on the crystal's structure and ground state.", "A partly filled 5f shell has several states in r²SCAN, and a calculation can end in one that is up to 0.1 eV per atom above the lowest, with another gap and another ranking of the magnetic orders.", "The ground state's moments on neptunium are the spins alone, without the orbital moments that spin–orbit coupling brings. The real moments on neptunium, and their order, may be quite different, or they may vanish.", "r²SCAN puts the filled 5f levels of neptunium too high and the empty ones too low, so the real gap may be much wider than r²SCAN's, as it was by 1.5 to 2 eV in our tests of three dioxides.", "r²SCAN can choose the wrong magnetic order, or give one to a crystal that really has none."], "structure": {"cell": {"a": 10.745, "b": 5.763, "c": 5.822, "beta": 123.21}, "sites": [["Ag", "2a", 0, 0, 0], ["Sr", "4i", 0.2518, 0, 0.7241], ["Np", "2d", 0, 0.5, 0.5], ["O", "4i", 0.292, 0, 0.1837], ["O", "8j", 0.0635, 0.2506, 0.3183]], "relaxed_in": "r²SCAN", "starting_structure": "a calculated one from the Alexandria database"}, "values": {"filled_shells": {"Ag 4d": {"electrons_per_atom": 9.4, "centre_eV": -3.69, "lower_mark_eV": -5.3, "upper_mark_eV": -1.5}, "Np 6d": {"electrons_per_atom": 1.7, "centre_eV": -4.17, "lower_mark_eV": -5.3, "upper_mark_eV": -3.0}, "Np 5f": {"electrons_per_atom": 3.7, "centre_eV": -2.06, "lower_mark_eV": -3.9, "upper_mark_eV": -0.5}, "O 2p": {"electrons_per_atom": 4.8, "centre_eV": -3.06, "lower_mark_eV": -4.9, "upper_mark_eV": -1.5}}, "shares_within_0.3_eV_of_the_valence_band_top_percent": {"O 2p": 49, "Ag 4d": 26, "Np 5f": 18, "Np 6d": 1, "Sr 4d": 1, "the rest": 6}, "shares_within_0.3_eV_of_the_conduction_band_bottom_percent": {"O 2p": 38, "Ag 4d": 38, "Np 5f": 16, "Np 6d": 2, "Sr 4d": 1, "the rest": 6}, "shares_of_the_highest_filled_state_percent": {"O 2p": 49, "Ag 4d": 23, "Np 5f": 22, "the rest": 7}, "shares_of_the_lowest_empty_state_percent": {"Ag 4d": 35, "O 2p": 32, "Np 5f": 26, "Np 6d": 1, "the rest": 5}}, "ground_state": {"method": "r²SCAN", "program": "our DFT code", "energy_above_hull_meV_per_atom": 48, "magnetic_order": "antiferromagnetic"}, "run_times": {"this_property": ["Our DFT code, r²SCAN single point with density of states, 2 runs (20 atoms, 100 k-points, 700-point k-mesh for the density of states, spin-polarised): 2.1 to 3.4 min each on 16 vCPUs (Intel Xeon).", "Of these, the runs added for the analysis of the shells (methods run: r²SCAN) used 34 vCPU-minutes.", "Of these, the runs added for the analysis of the band edges (methods run: r²SCAN) used 54 vCPU-minutes.", "A calculation may also rest on runs that weren't added for it."]}}